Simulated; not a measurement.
{"formula": "YTi2Sn", "space_group": "Cmcm", "property": "Mössbauer parameters", "of": {"nucleus": "119Sn"}, "method": {"name": "r²SCAN", "program": "dft", "known_error": "In our tests its isomer shifts missed 27 measured ones by 0.12 mm/s on average, and its splittings were typically a quarter off, and too large for tin(II)."}, "notes": ["The parameters are for atoms at rest. Velocities are for the γ ray of 23.87 keV. The splitting has the sign of eQVzz, for the excited level's tabulated quadrupole moment Q of −132 mb (Stone, IAEA, INDC(NDS)-0833, 2021).", "The hyperfine field rests on the calculated magnetic order, leaves out its orbital and dipolar parts, and isn't given as a value. At Sb in Pd₂MnSb it was 15% too large (Phys. Rev. C 13, OSTI 7362589).", "The isomer shift is against CaSnO₃ or SnO₂, from the density at the nucleus by a straight line that is fitted to the measured shifts of 27 sites. How well it ranks similar crystals hasn't been tested.", "Spin–orbit coupling is left out, which can move the gradients at and beside Sn. In our tests it moved some heavy elements' by next to nothing, and Bi's in Bi₂Se₃ by over half.", "The gradients are those of the magnetic state, whose order, uneven filling of the orbitals or slight distortion can give a site a gradient or an asymmetry that the structure's symmetry forbids."], "caution": "The crystal's structure or ground state is in some doubt; see the notes after the results.", "structure": {"cell": {"a": 4.208, "b": 20.285, "c": 4.209}, "sites": [["Y", "4c", 0, 0.1894, 0.25], ["Ti", "4c", 0, 0.5466, 0.25], ["Ti", "4c", 0, 0.9535, 0.25], ["Sn", "4c", 0, 0.3502, 0.25]], "relaxed_in": "r²SCAN", "starting_structure": "a guess, made by putting other elements into another crystal's structure, and relaxing or resizing it with learned potentials"}, "values": {"sites": {"Sn": {"isomer_shift_mm_per_s": 1.75, "quadrupole_splitting_mm_per_s": -0.29, "Vzz_1e21_V_per_m2": 3.46, "asymmetry": 0.07, "Vzz_axis": "along b (towards a neighbouring Y)", "contact_hyperfine_field_T": null}}}, "ground_state": {"method": "r²SCAN", "program": "dft", "energy_above_hull_meV_per_atom": 1, "magnetic_order": "ferromagnetic", "kind_of_order_is_decided_in_this_method": false}, "notes_on_the_results": {"notes": ["At Sn the calculation gives a contact hyperfine field of −4.5 T, counted as positive along the crystal's net spin moment.", "By Löwdin's projections, Sn's valence shell holds 1.37 s and 3.46 p electrons, of which the p orbital along the axis of Vzz holds 1.17 electrons, and the two across it 1.15 each on average. These counts move charge from anions to cations, so they compare only between sites with like neighbours, and to about 0.03 electron. In our tests an imbalance of under 0.2 electron followed the gradient poorly. In a few test crystals an s electron was worth about +3.6 mm/s of shift, and a p electron −0.4.", "The remaining notes are on the crystal's structure and ground state.", "The magnetic order is undecided, since a rougher run with opposed spins, which are slight within the atomic spheres, ended near or below parallel spins and wasn't followed up. DFT often gives a metal weak moments that the real one lacks, so this one's may not be real."]}, "run_times": {"this_property": ["r²SCAN single point with electric field gradients, 2 runs (8 atoms, spin-polarised): 57 s (1,200 k-points) and 90 s (2,080 k-points) on 16 vCPUs (AMD EPYC).", "r²SCAN single point (8 atoms, 560 k-points, spin-polarised): 39 s on 16 vCPUs (AMD EPYC).", "Together these used 50 vCPU-minutes."]}}